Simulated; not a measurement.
{"material": "amorphous Sb₁₄Ge₁₃Te₇₃", "family": "selector and phase-change alloys", "design": {"base": "Te", "second": "Ge", "second_percent": 13, "third": "Sb", "third_percent": 14, "fourth": null, "fourth_percent": 0}, "nominal_atomic_percent": {"Ge": 13.0, "Sb": 14.0, "Te": 73.0}, "method": "One cell of this glass, which learned potentials quenched from the melt and DFT then relaxed. One cell's values scatter about the glass's. The melts were cooled under a load, which was chosen to bring six trial glasses near their measured densities. So fast a quench leaves more disorder than a real glass has, and the composition may really crystallise or unmix. VASP then calculated the cells in r²SCAN+rVV10 at one k-point, without spin. A cell counts as relaxed if no force is over 0.15 eV/Å. A learned potential proposes how the ions follow a strain or a field, and directions in which it slides are pinned. That can leave one cell's modulus a fifth too high. The moduli are Voigt's averages, an upper bound. Neighbours are counted within 0.4 Å of the sum of their covalent radii but not across four-membered rings, and their means are over the atoms. The mean bond length averages each kind of bond's median. The formation energy is from the elements' crystals and molecules, whose runs had their own cutoff and k-meshes, with no correction. The electrons' responses are plain r²SCAN's. The spectrum is of independent electrons on a finer mesh, with the empty bands raised by HSE06's shift. Tauc's line is fitted where α is 100,000 to 400,000 per cm. The index is at 1550 nm, from that spectrum alone. The index leaves out the defects' absorption, below the Tauc gap or under 0.25 eV in r²SCAN. A nearly gapless cell's index can be a fifth from the others'.", "check_against_measurements": {"summary": "Against measurements on chalcogenide films and glasses, this method's mean error, and its root-mean-square error in a change, were: density 3% low and 4% (32 cases, and 1 with no value); Young's modulus 14% low and 20% (32 cases); index 7% high and 11% (18 cases); dielectric constant κ 4% high and 24% (8 cases, and 2 with no value); Tauc gap 22% low and 29% (27 cases). Over amorphous materials of all sorts, they were 1% high and 2% for 50 bond lengths, and 1% high and 13% for 53 coordination numbers. Between like materials the Tauc gap did no better than predicting no change. There were too few cases to judge dielectric constant κ. No formation energy or thermal conductivity was compared.", "properties": {"density": {"bar": "met", "least_change_taken_as_resolved": "10%"}, "Young's modulus": {"bar": "missed, with an error in a change of 20%, against a bar of 13% and 44% for predicting no change", "least_change_taken_as_resolved": "22%"}, "refractive index": {"bar": "missed, with an error in a change of 11%, against a bar of 3.5% and 22% for predicting no change", "least_change_taken_as_resolved": "13%"}, "mean bond length": {"bar": "missed, with an error in a change of 2.7% among films, against a bar of 2% and 22% for predicting no change", "least_change_taken_as_resolved": "4%"}, "mean coordination number": {"bar": "missed, with an error in a change of 13% (15% among films), against a bar of 10% and 69% for predicting no change", "least_change_taken_as_resolved": "17%"}}, "failed": {"Tauc gap, between like materials": "an error in a change of 29%, against a bar of 9% and 24% for predicting no change"}}, "atoms_in_the_cell": {"Ge": 13, "Sb": 14, "Te": 73}, "density_g_per_cm3": 5.602, "youngs_modulus_gpa": 21.498, "mean_coordination": 2.6, "mean_bond_length_angstrom": 2.797, "formation_energy_ev_per_atom": 0.052, "refractive_index": 4.867, "tauc_gap_ev": 0.611, "bulk_modulus_gpa": 16.463, "shear_modulus_gpa": 8.382, "electronic_dielectric_constant": 19.173, "hse06_gap_between_levels_at_gamma_ev": 0.812, "failures": [], "structure_from_the_learned_potential": {"cubic_cell_side_angstrom": 15.014, "positions_angstrom": {"Ge": [[4.584, 5.47, 4.915], [13.501, 5.672, 1.407], [11.314, 6.953, 0.901], [5.482, 2.567, 1.903], [0.266, 5.565, 4.531], [8.294, 9.527, 1.297], [6.69, 3.436, 10.907], [9.062, 5.183, 9.039], [3.448, 4.962, 0.902], [0.118, 13.168, 4.786], [5.776, 0.474, 13.945], [1.51, 4.236, 8.529], [13.719, 7.015, 12.998]], "Sb": [[12.674, 0.176, 13.968], [8.688, 13.546, 6.337], [4.848, 1.786, 6.815], [8.394, 6.265, 5.433], [8.687, 9.526, 8.001], [0.6, 12.937, 0.561], [9.608, 4.666, 13.06], [12.024, 7.145, 6.943], [9.462, 1.842, 1.101], [4.126, 12.966, 7.695], [3.158, 1.112, 10.604], [12.529, 9.969, 10.09], [6.89, 6.282, 1.818], [11.752, 14.072, 3.014]], "Te": [[5.73, 4.172, 14.806], [9.28, 12.086, 11.064], [13.979, 8.086, 4.291], [10.441, 4.646, 6.599], [2.668, 3.597, 4.698], [10.944, 9.525, 1.554], [1.588, 13.915, 12.765], [7.81, 9.613, 10.764], [14.622, 4.14, 14.572], [10.626, 11.833, 8.544], [1.777, 5.897, 14.173], [11.51, 1.672, 7.946], [9.654, 5.314, 2.071], [6.622, 3.878, 3.891], [3.897, 6.805, 2.663], [13.069, 5.737, 10.475], [0.493, 1.523, 11.89], [7.019, 0.467, 5.022], [12.81, 14.873, 9.664], [3.322, 1.313, 13.873], [7.495, 7.904, 14.412], [14.448, 11.56, 2.865], [5.125, 10.824, 9.261], [4.111, 3.797, 11.016], [6.978, 7.106, 7.726], [10.708, 14.854, 11.373], [6.235, 13.557, 12.265], [3.598, 5.774, 8.456], [14.411, 0.44, 1.275], [12.896, 13.938, 5.929], [10.916, 3.682, 10.746], [10.138, 8.515, 5.296], [4.222, 8.942, 5.675], [4.029, 7.952, 11.681], [7.208, 11.871, 0.747], [14.51, 4.992, 7.083], [12.024, 10.954, 5.88], [11.739, 2.851, 14.652], [13.232, 4.123, 3.424], [2.284, 10.027, 3.873], [13.864, 9.657, 7.633], [10.709, 7.695, 9.563], [6.886, 11.391, 6.471], [9.641, 12.304, 3.957], [1.505, 13.365, 8.746], [10.907, 7.301, 13.313], [10.494, 1.49, 3.709], [13.693, 1.684, 6.219], [1.606, 11.626, 6.295], [7.405, 5.87, 11.497], [3.222, 10.6, 11.318], [14.547, 12.321, 11.445], [1.186, 0.456, 4.417], [2.113, 7.41, 6.637], [7.077, 8.776, 3.474], [12.776, 11.863, 13.515], [6.55, 0.199, 1.466], [0.584, 4.38, 10.989], [2.003, 1.718, 8.027], [5.28, 11.346, 13.571], [14.053, 9.543, 14.894], [3.176, 13.534, 1.646], [10.298, 14.206, 0.238], [7.765, 1.78, 12.681], [4.56, 11.212, 2.427], [7.671, 2.901, 8.587], [5.677, 0.038, 8.942], [1.746, 10.122, 14.493], [14.824, 8.285, 10.85], [4.095, 14.882, 4.86], [0.318, 7.459, 1.904], [4.269, 8.279, 14.406], [2.745, 2.616, 2.019]]}}, "structure_relaxed_by_dft": {"cubic_cell_side_angstrom": 15.25, "positions_angstrom": {"Ge": [[4.402, 5.861, 4.746], [13.858, 5.331, 1.479], [11.651, 6.684, 1.181], [5.716, 2.692, 1.88], [0.334, 4.905, 4.394], [8.839, 9.667, 1.563], [6.713, 3.64, 11.122], [9.13, 5.391, 9.378], [3.692, 5.066, 0.665], [0.256, 13.423, 4.852], [6.041, 0.515, 14.263], [1.511, 4.204, 8.465], [14.104, 7.08, 13.616]], "Sb": [[12.804, 0.077, 14.143], [8.768, 13.708, 6.511], [5.204, 1.685, 6.849], [8.386, 6.535, 5.667], [8.576, 9.783, 8.257], [0.591, 13.09, 0.442], [9.905, 4.724, 13.317], [12.033, 7.406, 7.43], [9.806, 2.059, 1.141], [4.27, 13.193, 7.49], [3.199, 1.204, 10.627], [12.342, 10.334, 10.445], [7.127, 6.499, 1.82], [11.916, 14.235, 3.025]], "Te": [[6.061, 4.277, 15.001], [9.146, 12.974, 10.778], [13.984, 8.619, 4.558], [10.599, 4.988, 6.98], [2.692, 3.695, 4.452], [11.478, 9.182, 2.099], [1.587, 14.203, 12.911], [6.975, 10.552, 10.683], [0.055, 3.897, 14.933], [10.732, 12.142, 8.654], [1.942, 5.721, 14.101], [11.487, 1.524, 7.977], [9.834, 5.232, 2.374], [6.567, 3.962, 3.969], [4.081, 7.053, 2.305], [13.28, 6.035, 10.628], [0.639, 1.523, 12.002], [7.265, 0.51, 5.112], [12.968, 15.235, 9.829], [3.584, 1.388, 14.171], [7.699, 8.28, 14.891], [14.808, 11.789, 2.893], [4.817, 10.603, 8.888], [4.118, 3.911, 11.076], [6.93, 7.362, 7.952], [10.868, 15.238, 11.542], [6.429, 13.61, 12.84], [3.623, 5.749, 8.315], [14.649, 0.315, 1.17], [13.16, 14.082, 5.907], [11.043, 3.88, 10.886], [10.158, 8.733, 5.721], [4.211, 9.07, 5.53], [3.4, 7.897, 11.134], [7.71, 12.139, 1.478], [14.868, 5.148, 6.933], [12.684, 10.875, 6.123], [12.039, 3.1, 14.971], [13.545, 3.594, 3.425], [1.988, 10.193, 3.814], [14.195, 10.12, 8.349], [10.657, 8.018, 9.998], [6.994, 11.511, 6.372], [9.872, 12.508, 4.15], [1.689, 13.515, 8.738], [11.276, 7.275, 13.865], [10.73, 1.431, 3.747], [13.791, 1.56, 6.467], [1.617, 11.726, 6.352], [7.475, 6.012, 11.918], [2.441, 10.407, 10.36], [14.727, 12.738, 11.682], [1.304, 0.525, 4.615], [2.151, 7.365, 6.374], [7.333, 8.827, 3.592], [13.079, 12.408, 13.879], [6.772, 0.299, 1.536], [0.419, 4.443, 10.866], [2.018, 1.64, 8.092], [6.032, 11.534, 14.591], [14.643, 9.056, 0.296], [3.232, 13.776, 1.423], [10.418, 14.576, 0.239], [7.783, 1.746, 12.648], [4.239, 11.521, 2.687], [7.706, 3.128, 8.797], [5.819, 15.12, 8.968], [1.774, 10.128, 14.524], [14.665, 8.543, 11.414], [4.142, 15.225, 4.819], [0.332, 7.019, 2.692], [3.971, 8.565, 13.779], [2.955, 2.626, 1.625]]}}, "run_times": ["melt and quench on a learned NEP in LAMMPS, and an anneal on PET-MAD-S 1.6, 6 runs (100 atoms): 741 to 1,297 s each on 4 vCPUs (AMD EPYC, Intel Xeon).", "r²SCAN+rVV10 relaxation in VASP, 4 runs (100 atoms): 1,013 to 3,780 s each on 16 vCPUs (Intel Xeon).", "r²SCAN response to a field in VASP, with no result, 2 runs: 75 to 129 s each on 16 vCPUs (AMD EPYC, Intel Xeon).", "r²SCAN+rVV10 elastic constants in VASP, 4 runs (100 atoms): 908 to 3,933 s each on 16 vCPUs (AMD EPYC, Intel Xeon).", "HSE06 levels in VASP, 3 runs (100 atoms): 248 to 342 s each on 16 vCPUs (AMD EPYC, Intel Xeon).", "r²SCAN optical spectrum in VASP, 3 runs (100 atoms): 571 to 886 s each on 16 vCPUs (AMD EPYC, Intel Xeon).", "r²SCAN response to a field in VASP (100 atoms): 4,035 s on 16 vCPUs (AMD EPYC).", "r²SCAN+rVV10 force constants in VASP (100 atoms): 608 s on 16 vCPUs (Intel Xeon)."]}